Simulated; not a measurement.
{"formula": "Mg3Ti2O7", "space_group": "Cmc2_1", "property": "Seebeck coefficient against doping and temperature", "of": {"carriers": "holes"}, "method": {"name": "Boltzmann equation at a constant relaxation time, on r²SCAN's bands with spin–orbit coupling", "program": "The DFT code and BoltzTraP2 26.3.1", "known_error": "In our only tests with gaps over 1 eV in r²SCAN, on three oxides and TiCoSb, whose gaps reach 2.2 eV, it fell short of all 14 measured coefficients, typically by a third. Our checks add no k-points between the lines that a note describes, so a value can occasionally be off by several times what they show, above all where many bands cross near an edge, as in a supercell."}, "notes": ["Each mass is that of one parabolic band with as many holes and the same conductivity or Seebeck coefficient.", "The values without an axis are for grains of all orientations side by side.", "While one sign of carrier conducts, the coefficient depends on how the relaxation time changes with energy, and not on its length. The second set of values has scattering in proportion to the density of states, which in doped crystals missed measurements by more, nearly always falling short, and sometimes had the wrong sign.", "Doping only moves the Fermi level in the static crystal's bands, which is crude at 10²¹ per cm³. Phonon drag and polarons are left out, and whether the crystal can be so doped or so heated isn't calculated.", "The remaining notes are on the crystal's structure and ground state.", "In a wide-gap oxide of Ti, V, Nb, Ta, Mo or W, the gap in r²SCAN is typically 0 to 15% below the measured edge of absorption, by our tests."], "caution": "Some of these results are doubtful; see the notes after them.", "structure": {"cell": {"a": 17.729, "b": 5.131, "c": 5.316}, "sites": [["Mg", "4a", 0, 0.2411, 0], ["Mg", "8b", 0.1945, 0.2566, 0.1171], ["Ti", "8b", 0.1061, 0.2579, 0.5587], ["O", "4a", 0, 0.1358, 0.6073], ["O", "8b", 0.0798, 0.422, 0.2179], ["O", "8b", 0.1324, 0.0626, 0.8476], ["O", "8b", 0.2062, 0.3721, 0.4913]], "relaxed_in": "r²SCAN", "starting_structure": "a calculated one from the Alexandria database"}, "values": {"net_doping_per_cm3": [1e+18, 1e+19, 1e+20, 1e+21], "seebeck_coefficient_microvolt_per_K": {"300 K": [636, 438, 245, 83], "600 K": [735, 536, 340, 158], "900 K": [798, 600, 402, 212]}, "seebeck_coefficient_with_scattering_by_density_of_states_microvolt_per_K": {"300 K": [583, 386, 194, 24], "600 K": [673, 474, 277, 88], "900 K": [731, 533, 335, 141]}, "seebeck_coefficient_by_axis_microvolt_per_K": {"a": {"300 K": [623, 425, 230, 59], "600 K": [704, 505, 308, 118], "900 K": [760, 562, 364, 171]}, "b": {"300 K": [645, 447, 254, 98], "600 K": [755, 557, 361, 181], "900 K": [822, 624, 427, 237]}, "c": {"300 K": [735, 536, 338, 154], "600 K": [819, 621, 422, 227], "900 K": [856, 657, 459, 261]}}, "conductivity_over_relaxation_time_1e18_per_ohm_m_s": {"300 K": [0.015, 0.14, 1.4, 9.9], "600 K": [0.0086, 0.085, 0.83, 6.7], "900 K": [0.0054, 0.054, 0.53, 4.6]}, "conductivity_over_relaxation_time_by_axis_1e18_per_ohm_m_s": {"a": {"300 K": [0.032, 0.32, 3.0, 19], "600 K": [0.016, 0.16, 1.5, 11], "900 K": [0.0084, 0.084, 0.82, 6.6]}, "b": {"300 K": [0.0081, 0.081, 0.79, 6.1], "600 K": [0.0054, 0.053, 0.52, 4.5], "900 K": [0.0037, 0.037, 0.37, 3.4]}, "c": {"300 K": [0.0036, 0.036, 0.38, 5.2], "600 K": [0.0045, 0.045, 0.46, 4.7], "900 K": [0.004, 0.04, 0.4, 3.9]}}, "fermi_level_below_the_valence_band_top_eV": {"300 K": [-0.13, -0.07, -0.01, 0.09], "600 K": [-0.33, -0.21, -0.09, 0.04], "900 K": [-0.57, -0.39, -0.21, -0.02]}, "conductivity_mass_in_electron_masses": {"300 K": [1.9, 1.9, 2.0, 2.8], "600 K": [3.3, 3.3, 3.4, 4.2], "900 K": [5.2, 5.3, 5.3, 6.1]}, "seebeck_mass_in_electron_masses": {"300 K": [3.0, 3.0, 3.0, 2.9], "600 K": [3.2, 3.2, 3.2, 3.3], "900 K": [3.5, 3.5, 3.5, 3.6]}, "highest_power_factor_over_relaxation_time_1e10_W_per_m_K2_s": {"300 K": 9.8, "600 K": 17, "900 K": 21}, "doping_at_that_power_factor_per_cm3": {"300 K": 3e+20, "600 K": 8e+20, "900 K": 1e+21}, "seebeck_coefficient_at_that_power_factor_microvolt_per_K": {"300 K": 164, "600 K": 177, "900 K": 212}, "gap_of_these_bands_eV": 3.34}, "ground_state": {"method": "r²SCAN", "program": "dft", "energy_above_hull_meV_per_atom": 72, "magnetic_order": "none"}, "notes_on_the_results": {"notes": ["The bands have a gap of 3.34 eV, against a gap of 3.35 eV without spin–orbit coupling.", "Within 0.3 eV of their top, the valence bands have maxima at Γ (one valley), at a point near k = (1, 0.42, 0) (2 valleys, 0.13 eV lower), at Γ (one valley, 0.14 eV lower), at the zone-boundary point k = (0, 0, 0.5) (one valley, 0.16 eV lower) and further off at other points. Here k is in the reciprocal axes of the conventional cell. Valleys with a barrier of under 15 meV between them count as one. Where two bands cross, the interpolation can make the crossing look like a valley.", "The sums count the calculated bands' states within 1.2 eV of the band edges, with BoltzTraP2's limit on the Fermi function's argument (fd._FD_XMAX) set to 60. For the second set, our script finds the mean squared velocity at each energy in bins of 0.005 meV, on up to eight randomly shifted k-meshes.", "BoltzTraP2 interpolated the bands from 455 k-points that symmetry leaves distinct, and misses further points near the edges by about 1 meV. The crystal's lattice planes lie up to 8.9 Å apart, so each k-point near a band edge was put on a line of 16 across the zone, at right angles to those planes. As a check, the sums were repeated with lines of half as many, and with a Fourier series that is smoother from one line to the next, each time with other random shifts. That changes the given tables of Seebeck coefficients and conductivities by 2% or less, with a coefficient's size taken as at least 86 μV/K and at most 500.", "The highest power factor is sought among the dopings of 10¹⁷ to 10²¹ per cm³ that give the coefficient the carriers' own sign, and leave the Fermi level within 0.5 eV of the gap. At 900 K it is still rising at one of those limits."]}, "run_times": {"this_property": ["r²SCAN+SOC single point with band energies, 3 runs (24 atoms, 36 k-points): from 23 s (bands at 25 k-points) to 71 s (bands at 109 k-points) on 16 vCPUs (AMD EPYC), summing to 2.0 min.", "r²SCAN+SOC single point with band energies, 2 runs (24 atoms, 36 k-points): 1.8 min (bands at 159 k-points) and 4.8 min (bands at 158 k-points) on 16 vCPUs (Intel Xeon).", "BoltzTraP2, band interpolation and Boltzmann transport, 3 runs (24 atoms, 54 bands): from 70 s to 1.7 min (both of those: 455 irreducible k-points) on 4 vCPUs (AMD EPYC), summing to 4.1 min.", "BoltzTraP2, band interpolation and search for valleys (24 atoms, 54 bands, 144 irreducible k-points): 5 s on 4 vCPUs (Intel Xeon).", "Together these used 2.6 vCPU-hours."]}}